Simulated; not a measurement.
{"series": "Wet etching of SiH–Si under the dimer of a nine-atom cage cut from Si(100) and capped with H, with 3 further water molecules", "what_changes": "the etchant", "about": "These values are gathered from the members' own records, and the series may have further members that aren't given here. A pair of members is compared in the methods that have both. The methods disagree on it if two put it in opposite orders, each by more than any stated margin, and it's otherwise too close to tell if one is within that margin. Signs are counted likewise. A percentage is null where the mean size is within the margin. Agreement between methods doesn't show that they're right.", "quantities": [{"quantity": "the free-energy barrier at 25 °C, in kJ/mol, as the largest rise from the separate reactants, their complex or an intermediate", "methods_and_checks": ["Each cluster is a free molecule, whose name gives the bond that breaks after a dash, or as atoms 1 and 2 of its SMILES, and one step's rate isn't a film's etch rate. The functionals' values are def2-TZVPD single points by PySCF 2.15.1, in SMD water unless another continuum is named, on B3LYP-D4's structures, which a learned potential proposed, and with B3LYP-D4's vibrations. Any CCSD(T) is Psi4 1.11's DLPNO, with MP2's correction to the basis limit and ωB97M-V's solvation. The separate reactants are the cluster alone, and the etchant with its waters, each at 1 mol/L but for water, which is pure. Every method's barrier is along the path whose top is the lowest found by ωB97M-V, though it may start from a minimum beside that path, and every method's highest free energy is on that same path, which needn't be the lowest by the other methods. These calculations missed their check against measurements. ωB97M-V's barriers are 13 kJ/mol (17%) off on average for molecules in water, and order 49 of 53 clearly different pairs rightly, but its differences are about as far off as the measured ones are large. Against films' etch rates it's 27 kJ/mol (30%) off for Si, Ge and their compounds, and 44 (54%) too low for metals' oxides. It orders only 24 of 35 clear pairs of films rightly, and wrongly makes nitride faster than silica in dilute HF, and Ge slower than Si in H₂O₂.", {"for": ["OH⁻"], "about": "Water's own path also runs in such a bath, so a barrier above water's doesn't mean that this etchant slows the step."}, {"for": ["H₂O₂, as an oxidant", "HO₂⁻, as an oxidant", "peracetic acid, as an oxidant"], "about": "In our oxidations by peroxides, ωB97M-V is on average 14 kJ/mol (about 12% of the barrier) above CCSD(T) at 100 highest saddles whose O–O is over 1.7 Å, by up to 49, but on average level with it at 292 shorter ones. So a barrier with a long O–O is probably too high, and its choice between two mechanisms with unlike O–O lengths is unreliable."}, {"for": ["H₂O₂, as an oxidant", "HO₂⁻, as an oxidant", "peracetic acid, as an oxidant"], "about": "The products' complex is the lowest oxidised form that was found, which may lie further steps beyond the last saddle."}], "members": [{"member": "water", "note": "Direct. Its record lists a doubt.", "ωB97M-V": 128.7, "PBE0-D3(BJ)": 127.3, "r²SCAN-D4": 124.1, "LC-ωPBE-D3(BJ)": 140.7, "ωB97M-V in C-PCM": 142.0}, {"member": "OH⁻", "note": "Associative.", "ωB97M-V": 49.3, "PBE0-D3(BJ)": 54.3, "r²SCAN-D4": 50.5, "LC-ωPBE-D3(BJ)": 70.8, "ωB97M-V in C-PCM": 44.6}, {"member": "HF", "note": "Direct. Its record lists a doubt.", "ωB97M-V": 114.5, "PBE0-D3(BJ)": 121.9, "r²SCAN-D4": 115.2, "LC-ωPBE-D3(BJ)": 134.9, "ωB97M-V in C-PCM": 130.3}, {"member": "F⁻", "note": "Direct.", "ωB97M-V": 118.3, "PBE0-D3(BJ)": 122.6, "r²SCAN-D4": 106.0, "LC-ωPBE-D3(BJ)": 138.9, "ωB97M-V in C-PCM": 117.2}, {"member": "HF₂⁻", "note": "Associative.", "ωB97M-V": 113.0, "PBE0-D3(BJ)": 119.5, "LC-ωPBE-D3(BJ)": 134.1, "ωB97M-V in C-PCM": 112.6}, {"member": "H₂O₂, as an oxidant", "note": "Oxidation in several steps.", "ωB97M-V": 132.3, "PBE0-D3(BJ)": 113.8, "r²SCAN-D4": 79.0, "LC-ωPBE-D3(BJ)": 156.1, "ωB97M-V in C-PCM": 138.2}, {"member": "HO₂⁻, as an oxidant", "note": "Oxidation in several steps. Its record lists a doubt.", "ωB97M-V": 58.8, "PBE0-D3(BJ)": 50.4, "r²SCAN-D4": 40.3, "LC-ωPBE-D3(BJ)": 90.6, "ωB97M-V in C-PCM": 53.5}, {"member": "peracetic acid, as an oxidant", "note": "Oxidation in several steps.", "ωB97M-V": 108.4, "PBE0-D3(BJ)": 95.4, "r²SCAN-D4": 75.6, "LC-ωPBE-D3(BJ)": 128.9, "ωB97M-V in C-PCM": 118.8}]}, {"quantity": "the path's highest free energy above the separate reactants at 25 °C, in kJ/mol", "methods_and_checks": ["Each cluster is a free molecule, whose name gives the bond that breaks after a dash, or as atoms 1 and 2 of its SMILES, and one step's rate isn't a film's etch rate. The functionals' values are def2-TZVPD single points by PySCF 2.15.1, in SMD water unless another continuum is named, on B3LYP-D4's structures, which a learned potential proposed, and with B3LYP-D4's vibrations. Any CCSD(T) is Psi4 1.11's DLPNO, with MP2's correction to the basis limit and ωB97M-V's solvation. The separate reactants are the cluster alone, and the etchant with its waters, each at 1 mol/L but for water, which is pure. Every method's barrier is along the path whose top is the lowest found by ωB97M-V, though it may start from a minimum beside that path, and every method's highest free energy is on that same path, which needn't be the lowest by the other methods. These calculations missed their check against measurements. ωB97M-V's barriers are 13 kJ/mol (17%) off on average for molecules in water, and order 49 of 53 clearly different pairs rightly, but its differences are about as far off as the measured ones are large. Against films' etch rates it's 27 kJ/mol (30%) off for Si, Ge and their compounds, and 44 (54%) too low for metals' oxides. It orders only 24 of 35 clear pairs of films rightly, and wrongly makes nitride faster than silica in dilute HF, and Ge slower than Si in H₂O₂.", {"for": ["OH⁻"], "about": "Water's own path also runs in such a bath, so a barrier above water's doesn't mean that this etchant slows the step."}, {"for": ["H₂O₂, as an oxidant", "HO₂⁻, as an oxidant", "peracetic acid, as an oxidant"], "about": "In our oxidations by peroxides, ωB97M-V is on average 14 kJ/mol (about 12% of the barrier) above CCSD(T) at 100 highest saddles whose O–O is over 1.7 Å, by up to 49, but on average level with it at 292 shorter ones. So a barrier with a long O–O is probably too high, and its choice between two mechanisms with unlike O–O lengths is unreliable."}, {"for": ["H₂O₂, as an oxidant", "HO₂⁻, as an oxidant", "peracetic acid, as an oxidant"], "about": "The products' complex is the lowest oxidised form that was found, which may lie further steps beyond the last saddle."}], "members": [{"member": "water", "ωB97M-V": 128.7, "PBE0-D3(BJ)": 127.3, "r²SCAN-D4": 124.1, "LC-ωPBE-D3(BJ)": 140.7, "ωB97M-V in C-PCM": 142.0}, {"member": "OH⁻", "ωB97M-V": 49.3, "PBE0-D3(BJ)": 54.3, "r²SCAN-D4": 50.5, "LC-ωPBE-D3(BJ)": 70.8, "ωB97M-V in C-PCM": 44.6}, {"member": "HF", "ωB97M-V": 114.5, "PBE0-D3(BJ)": 121.9, "r²SCAN-D4": 115.2, "LC-ωPBE-D3(BJ)": 134.9, "ωB97M-V in C-PCM": 130.3}, {"member": "F⁻", "ωB97M-V": 118.3, "PBE0-D3(BJ)": 122.6, "r²SCAN-D4": 106.0, "LC-ωPBE-D3(BJ)": 138.9, "ωB97M-V in C-PCM": 117.2}, {"member": "HF₂⁻", "ωB97M-V": 113.0, "PBE0-D3(BJ)": 119.5, "LC-ωPBE-D3(BJ)": 134.1, "ωB97M-V in C-PCM": 112.6}, {"member": "H₂O₂, as an oxidant", "ωB97M-V": 132.3, "PBE0-D3(BJ)": 113.8, "r²SCAN-D4": 79.0, "LC-ωPBE-D3(BJ)": 156.1, "ωB97M-V in C-PCM": 138.2}, {"member": "HO₂⁻, as an oxidant", "ωB97M-V": 58.8, "PBE0-D3(BJ)": 50.4, "r²SCAN-D4": 40.3, "LC-ωPBE-D3(BJ)": 90.6, "ωB97M-V in C-PCM": 53.5}, {"member": "peracetic acid, as an oxidant", "ωB97M-V": 108.4, "PBE0-D3(BJ)": 95.4, "r²SCAN-D4": 75.6, "LC-ωPBE-D3(BJ)": 128.9, "ωB97M-V in C-PCM": 118.8}]}, {"quantity": "the free energy of the whole reaction with the neutral reagent, between separate molecules with no explicit water at 25 °C, in kJ/mol", "methods_and_checks": ["Each cluster is a free molecule, whose name gives the bond that breaks after a dash, or as atoms 1 and 2 of its SMILES, and one step's rate isn't a film's etch rate. The functionals' values are def2-TZVPD single points by PySCF 2.15.1, in SMD water unless another continuum is named, on B3LYP-D4's structures, which a learned potential proposed, and with B3LYP-D4's vibrations. Any CCSD(T) is Psi4 1.11's DLPNO, with MP2's correction to the basis limit and ωB97M-V's solvation. The separate reactants are the cluster alone, and the etchant with its waters, each at 1 mol/L but for water, which is pure.", "Against eight measured equilibria, ωB97M-V's net reactions are 28 kJ/mol (109%) too favourable for the four in which HF replaces a borate's OH, and 6 (47%) off on average for the rest.", {"for": ["HF"], "about": "Against the NBS tables (Wagman et al., J. Phys. Chem. Ref. Data 11, Suppl. 2, 1982), ωB97M-V in SMD hydrates a lone HF 14 kJ/mol (43%) too weakly, and a water 4 kJ/mol (16%) too strongly, which by itself makes the side with HF too high."}], "members": [{"member": "water", "ωB97M-V": -38.3, "PBE0-D3(BJ)": -21.0, "r²SCAN-D4": -33.9, "LC-ωPBE-D3(BJ)": -26.2, "CCSD(T)": -28.6, "ωB97M-V in C-PCM": -38.5}, {"member": "HF", "ωB97M-V": -68.8, "PBE0-D3(BJ)": -48.1, "r²SCAN-D4": -63.9, "LC-ωPBE-D3(BJ)": -55.7, "CCSD(T)": -58.0, "ωB97M-V in C-PCM": -68.0}, {"member": "H₂O₂, as an oxidant", "ωB97M-V": -472.0, "PBE0-D3(BJ)": -446.9, "r²SCAN-D4": -461.6, "LC-ωPBE-D3(BJ)": -462.8, "CCSD(T)": -476.9, "ωB97M-V in C-PCM": -473.8}, {"member": "peracetic acid, as an oxidant", "ωB97M-V": -475.4, "PBE0-D3(BJ)": -447.9, "r²SCAN-D4": -455.5, "LC-ωPBE-D3(BJ)": -467.2, "CCSD(T)": -477.5, "ωB97M-V in C-PCM": -475.2}], "agreement": {"margin": 4.0, "all methods": {"on_each_member's_sign": {"agree": 4, "disagree": 0}, "on_each_pair's_order": {"agree": 5, "disagree": 1}}, "PBE0-D3(BJ) against ωB97M-V": {"on_each_member's_sign": {"agree": 4, "disagree": 0}, "on_each_pair's_order": {"agree": 5, "disagree": 0, "too_close_to_tell": 1}, "mean_difference": 22.7, "mean_absolute_difference_as_percent_of_the_mean_size": 8.6, "mean_absolute_difference_in_changes_between_members_as_percent_of_their_mean_size": 2.0}, "r²SCAN-D4 against ωB97M-V": {"on_each_member's_sign": {"agree": 4, "disagree": 0}, "on_each_pair's_order": {"agree": 5, "disagree": 0, "too_close_to_tell": 1}, "mean_difference": 9.9, "mean_absolute_difference_as_percent_of_the_mean_size": 3.8, "mean_absolute_difference_in_changes_between_members_as_percent_of_their_mean_size": 3.0}, "LC-ωPBE-D3(BJ) against ωB97M-V": {"on_each_member's_sign": {"agree": 4, "disagree": 0}, "on_each_pair's_order": {"agree": 5, "disagree": 0, "too_close_to_tell": 1}, "mean_difference": 10.6, "mean_absolute_difference_as_percent_of_the_mean_size": 4.0, "mean_absolute_difference_in_changes_between_members_as_percent_of_their_mean_size": 1.0}, "CCSD(T) against ωB97M-V": {"on_each_member's_sign": {"agree": 4, "disagree": 0}, "on_each_pair's_order": {"agree": 5, "disagree": 0, "too_close_to_tell": 1}, "mean_difference": 3.37, "mean_absolute_difference_as_percent_of_the_mean_size": 2.6, "mean_absolute_difference_in_changes_between_members_as_percent_of_their_mean_size": 3.4}, "ωB97M-V in C-PCM against ωB97M-V": {"on_each_member's_sign": {"agree": 4, "disagree": 0}, "on_each_pair's_order": {"agree": 5, "disagree": 0, "too_close_to_tell": 1}, "mean_difference": -0.25, "mean_absolute_difference_as_percent_of_the_mean_size": 0.3, "mean_absolute_difference_in_changes_between_members_as_percent_of_their_mean_size": 0.5}}}]}